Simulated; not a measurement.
{"formula": "Mg2CdSe3", "space_group": "Cc", "property": "infrared spectrum", "method": {"name": "r²SCAN+rVV10, from the harmonic vibrations at Γ and the Born charges, with the response to a field in r²SCAN", "program": "dft", "known_error": "In our tests of r²SCAN on 200 measured infrared and Raman lines of 41 crystals, half of the frequencies were within 1.6% and nine in ten within 7%, soft ones worst, but no intensity was compared with a measurement."}, "notes": ["By symmetry, the optical modes are 16A′ + 17A″, seen in both Raman and infrared spectra.", "Only a few kinds of bond are examined in naming a mode's motion, so it may also stretch others.", "The lines are at their harmonic, transverse frequencies. Stability away from Γ wasn't calculated. Intensities are areas, averaged over directions and for a mole of the formula as it's written. A relative one has the largest as 100. Brackets give the direction of the field that is absorbed. Only the main shares of the kinetic energy are given.", "The remaining notes are on the crystal's structure and ground state.", "The gap in r²SCAN+rVV10 is typically 20 to 30% too narrow, by our tests."], "structure": {"cell": {"a": 7.327, "b": 12.691, "c": 7.33, "beta": 109.48}, "sites": [["Mg", "4a", 0, 0.0828, 0], ["Mg", "4a", 0.0017, 0.2488, 0.5], ["Cd", "4a", 0.0019, 0.415, 0.001], ["Se", "4a", 0.3707, 0.0874, 0.1184], ["Se", "4a", 0.373, 0.2552, 0.6287], ["Se", "4a", 0.385, 0.4168, 0.129]], "relaxed_in": "r²SCAN+rVV10", "starting_structure": "a calculated one from the Alexandria database"}, "values": {"infrared_active_lines": 33, "strongest_line_cm-1": 282, "its_intensity_km_per_mol": 355, "total_intensity_km_per_mol": 1434, "highest_polar_longitudinal_frequency_cm-1": 327, "lines": [{"frequency_cm-1": 42, "symmetry": "A″ (∥ b)", "relative_intensity": 0, "raman_active": true, "kinetic_energy": "Cd 50%, Se 44%"}, {"frequency_cm-1": 43, "symmetry": "A′ (⊥ b)", "relative_intensity": 0, "raman_active": true, "kinetic_energy": "Se 48%, Cd 44%"}, {"frequency_cm-1": 55, "symmetry": "A″ (∥ b)", "relative_intensity": 0, "raman_active": true, "kinetic_energy": "Cd 47%, Se 45%"}, {"frequency_cm-1": 59, "symmetry": "A′ (⊥ b)", "relative_intensity": 0, "raman_active": true, "kinetic_energy": "Se 53%, Cd 33%"}, {"frequency_cm-1": 68, "symmetry": "A′ (⊥ b)", "relative_intensity": 0, "raman_active": true, "kinetic_energy": "Se 60%, Cd 21%, Mg 18%"}, {"frequency_cm-1": 75, "symmetry": "A″ (∥ b)", "relative_intensity": 0, "raman_active": true, "kinetic_energy": "Se 65%, Mg 20%, Cd 16%"}, {"frequency_cm-1": 85, "symmetry": "A″ (∥ b)", "relative_intensity": 1, "raman_active": true, "kinetic_energy": "Se 53%, Cd 31%, Mg 16%"}, {"frequency_cm-1": 90, "symmetry": "A′ (⊥ b)", "relative_intensity": 0, "raman_active": true, "kinetic_energy": "Se 60%, Cd 22%, Mg 18%"}, {"frequency_cm-1": 98, "symmetry": "A′ (⊥ b)", "relative_intensity": 0, "raman_active": true, "kinetic_energy": "Se 66%, Mg 19%"}, {"frequency_cm-1": 100, "symmetry": "A″ (∥ b)", "relative_intensity": 0, "raman_active": true, "kinetic_energy": "Se 68%, Mg 19%"}, {"frequency_cm-1": 153, "symmetry": "A′ (⊥ b)", "relative_intensity": 6, "raman_active": true, "kinetic_energy": "Se 76%, Cd 19%"}, {"frequency_cm-1": 154, "symmetry": "A″ (∥ b)", "relative_intensity": 1, "raman_active": true, "kinetic_energy": "Se 69%, Cd 25%"}, {"frequency_cm-1": 158, "symmetry": "A″ (∥ b)", "relative_intensity": 0, "raman_active": true, "kinetic_energy": "Se 87%"}, {"frequency_cm-1": 160, "symmetry": "A′ (⊥ b)", "relative_intensity": 1, "raman_active": true, "kinetic_energy": "Se 88%"}, {"frequency_cm-1": 163, "symmetry": "A″ (∥ b)", "relative_intensity": 0, "raman_active": true, "kinetic_energy": "Se 93%", "motion": "stretches Cd–Se"}, {"frequency_cm-1": 171, "symmetry": "A′ (⊥ b)", "relative_intensity": 14, "raman_active": true, "kinetic_energy": "Se 71%, Cd 28%", "motion": "stretches Cd–Se"}, {"frequency_cm-1": 174, "symmetry": "A″ (∥ b)", "relative_intensity": 18, "raman_active": true, "kinetic_energy": "Se 70%, Cd 28%", "motion": "stretches Cd–Se"}, {"frequency_cm-1": 177, "symmetry": "A′ (⊥ b)", "relative_intensity": 11, "raman_active": true, "kinetic_energy": "Se 74%, Cd 25%", "motion": "stretches Cd–Se"}, {"frequency_cm-1": 177, "symmetry": "A″ (∥ b)", "relative_intensity": 1, "raman_active": true, "kinetic_energy": "Se 72%, Cd 27%", "motion": "stretches Cd–Se"}, {"frequency_cm-1": 180, "symmetry": "A′ (⊥ b)", "relative_intensity": 16, "raman_active": true, "kinetic_energy": "Se 72%, Cd 27%", "motion": "stretches Cd–Se"}, {"frequency_cm-1": 183, "symmetry": "A″ (∥ b)", "relative_intensity": 2, "raman_active": true, "kinetic_energy": "Se 79%, Cd 20%", "motion": "stretches Cd–Se"}, {"frequency_cm-1": 273, "symmetry": "A″ (∥ b)", "relative_intensity": 0, "raman_active": true, "kinetic_energy": "Mg 76%, Se 24%", "motion": "stretches Mg–Se"}, {"frequency_cm-1": 275, "symmetry": "A′ (⊥ b)", "relative_intensity": 5, "raman_active": true, "kinetic_energy": "Mg 78%, Se 22%", "motion": "stretches Mg–Se"}, {"frequency_cm-1": 277, "symmetry": "A′ (⊥ b)", "relative_intensity": 3, "raman_active": true, "kinetic_energy": "Mg 78%, Se 22%", "motion": "stretches Mg–Se"}, {"frequency_cm-1": 278, "symmetry": "A″ (∥ b)", "relative_intensity": 0, "raman_active": true, "kinetic_energy": "Mg 85%, Se 15%", "motion": "stretches Mg–Se"}, {"frequency_cm-1": 279, "symmetry": "A′ (⊥ b)", "relative_intensity": 80, "raman_active": true, "kinetic_energy": "Mg 77%, Se 23%", "motion": "stretches Mg–Se"}, {"frequency_cm-1": 280, "symmetry": "A″ (∥ b)", "relative_intensity": 25, "raman_active": true, "kinetic_energy": "Mg 80%, Se 20%", "motion": "stretches Mg–Se"}, {"frequency_cm-1": 281, "symmetry": "A″ (∥ b)", "relative_intensity": 76, "raman_active": true, "kinetic_energy": "Mg 80%, Se 20%", "motion": "stretches Mg–Se"}, {"frequency_cm-1": 282, "symmetry": "A′ (⊥ b)", "relative_intensity": 100, "raman_active": true, "kinetic_energy": "Mg 81%, Se 19%", "motion": "stretches Mg–Se"}, {"frequency_cm-1": 286, "symmetry": "A′ (⊥ b)", "relative_intensity": 24, "raman_active": true, "kinetic_energy": "Mg 84%, Se 16%", "motion": "stretches Mg–Se"}, {"frequency_cm-1": 287, "symmetry": "A″ (∥ b)", "relative_intensity": 10, "raman_active": true, "kinetic_energy": "Mg 89%", "motion": "stretches Mg–Se"}, {"frequency_cm-1": 290, "symmetry": "A′ (⊥ b)", "relative_intensity": 7, "raman_active": true, "kinetic_energy": "Mg 89%", "motion": "stretches Mg–Se"}, {"frequency_cm-1": 302, "symmetry": "A″ (∥ b)", "relative_intensity": 1, "raman_active": true, "kinetic_energy": "Mg 94%", "motion": "stretches Mg–Se"}]}, "ground_state": {"method": "r²SCAN+rVV10", "program": "dft", "energy_above_hull_meV_per_atom": 17, "magnetic_order": "none"}, "notes_on_the_results": {"notes": ["The Born charges, as means over directions and each element's atoms, are 1.91 for Mg, 2.12 for Cd and −1.98 for Se."]}, "run_times": {"this_property": ["r²SCAN+rVV10 finite-difference Γ-point phonons with their ground state (12 atoms, 60 k-points): 9.5 min on 4 vCPUs (Intel Xeon 6975P-C).", "r²SCAN DFPT permittivity and Born charges with their ground state (12 atoms, 60 k-points, further k-points of its own for the field's response): 6.3 min on 4 vCPUs (Intel Xeon Platinum 8259CL).", "Together these used 63 vCPU-minutes."]}}